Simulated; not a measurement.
{"material": "Rh(111) on ZnTiO₃(0001) (ilmenite structure)", "family": "metal films on oxides and halides", "design": {"metal": "Rh(111)", "substrate": "ZnTiO3(0001)"}, "interface": "Rh(111) on ZnTiO₃(0001) (ilmenite structure)", "metal_structure": "fcc", "model": "A clean film on a clean face, at 0 K. It is strained to a common cell with at least six of its atoms to a layer, and never to a smaller one or a multiple of that, even where the two lattices match, so it usually meets the face at many different sites. The work of adhesion is the work to part them, or twice the metal's surface energy if that is less. The contact angle follows from it by the Young–Dupré equation.", "method": "r²SCAN+rVV10 with PAW at 450 eV, in the DFT code. The learned potential PET-MAD searched for the face's reconstruction and the film's placing, and DFT relaxed the lowest that it found, with the ceramic's lower half held and the film's outer layers rigid. There is no dipole correction. Each material's crystal and surface energy, and an insulator's band edges, were calculated once beforehand, and aren't among this design's timed runs.", "check_against_measurements": {"summary": "The work of adhesion was compared with published wetting, mostly read at second hand (Harding 1970, Ogino 1973, Li 1992, Gladkikh 2015, and others). Nearly all is of liquid drops, whose works were divided by 0.78, the median ratio of the liquids' measured tensions to the calculated surface energies. On 46 pairs, changes were 0.73 J/m² off, against 0.84 for predicting none, but changes of substrate alone were no better than predicting none, and Fe, Co and Ni on silica came out about 1 J/m² too low. So the least change is supported only for a change of metal. A single contact angle, fitted to all pairs, does better, at 0.60. Pairs that reacted in the laboratory were left out, though some are allowed here, such as Ti on MgO. The angle was not scored, and the height and the barrier are unchecked. Three pairs that were found later, on Y₂O₃ and BaTiO₃, were missed by 0.4 to 0.6 J/m², and leave those figures nearly as they are. Only 16 of the listed crystals were compared, so the rest are unchecked, as are films of Sb, Bi and compounds.", "properties": {"work of adhesion": {"bar": "missed, with an error in a change of 0.73 J/m² where at most 0.45 was allowed, and 73% of signs right where 80% were needed", "least_change_taken_as_resolved": "0.8 J/m²"}}, "failed": {"a work of adhesion's change between two substrates": "an error in a change of 0.68 J/m², against a bar of 0.45 and 0.60 for predicting no change"}}, "known_limit": "The work to part is the strained film's, while the metal's surface energy is the unstrained one. The contact angle, the cap on the work of adhesion and any interface energy therefore mix the two, and may be biased where the strain changes the film's area by over 5%, as it does in this cell. The size of that bias wasn't calculated.", "warnings": ["There is no Hubbard U, and no spin unless the metal is a magnet, so electrons that pass to the oxide's cations are poorly described."], "work_of_adhesion_J_per_m2": 1.32, "work_to_part_J_per_m2": 1.32, "work_to_part_before_sides_relax_J_per_m2": 1.63, "work_to_part_by_PET_MAD_J_per_m2": 0.87, "given_back_as_sides_relax_J_per_m2": {"film": 0.09, "ceramic": 0.22}, "contact_angle_degrees": 120, "metal_surface_energy_J_per_m2": 2.67, "ceramic_surface_energy_mean_of_both_faces_J_per_m2": 0.95, "first_layer_above_highest_ceramic_atom_angstrom": 1.96, "first_layer_to_nearest_ceramic_atom": {"Rh–Zn": {"least_angstrom": 2.43, "mean_angstrom": 2.79, "film_atoms": 13, "film_atoms_near_the_least": 7, "near_means_within_angstrom": 0.35}, "Rh–O": {"least_angstrom": 2.31, "mean_angstrom": 2.81, "film_atoms": 13, "film_atoms_near_the_least": 3, "near_means_within_angstrom": 0.35}, "Rh–Ti": {"least_angstrom": 3.57, "mean_angstrom": 3.89, "film_atoms": 13, "film_atoms_near_the_least": 6, "near_means_within_angstrom": 0.35}}, "in_the_top_angstrom_of_a_cell_of_the_bare_face": "1 Zn and 3 O", "area_angstrom2": 88.7, "film_principal_strains": [0.0478, 0.0478], "angle_as_laid_between_film_shortest_in_plane_bond_and_face_shortest_repeat_degrees": 13.9, "k_mesh": [3, 3, 1], "electron_barrier_with_HSE06_edges_eV": 2.16, "ceramic_HSE06_gap_on_its_mesh_eV": 4.86, "barrier_range_over_the_middle_atoms_eV": 0.24, "barrier_definition": "The bulk's HSE06 conduction edge, lined up on the electrostatic potential at the slab's middle atoms, less the slab's r²SCAN+rVV10 Fermi level. The range is the span of those atoms' line-ups. That span is between single sites of a thin, relaxed slab, and isn't the mean's error. In 173 test designs the innermost atoms alone moved the mean by at most about 0.25 eV.", "bulk_HSE06_and_r2SCAN_edges_seconds_on_16_CPUs": 42, "crystals": ["ZnTiO₃ is indexed in R-3, with a = 5.060 Å, c = 13.821 Å, as DFT relaxed it. It started from the Materials Project's entry mp-14142, which PET-MAD relaxed first."], "structure_relaxed_by_PET_MAD": {"cell_angstrom": [[10.119, 0.0, 0.0], [-5.06, 8.764, 0.0], [0.0, 0.0, 27.111]], "elements": ["Zn", "Zn", "Zn", "Zn", "O", "O", "O", "O", "O", "O", "O", "O", "O", "O", "O", "O", "Ti", "Ti", "Ti", "Ti", "Ti", "Ti", "Ti", "Ti", "O", "O", "O", "O", "O", "O", "O", "O", "O", "O", "O", "O", "Zn", "Zn", "Zn", "Zn", "Zn", "Zn", "Zn", "Zn", "O", "O", "O", "O", "O", "O", "O", "O", "O", "O", "O", "O", "Ti", "Ti", "Ti", "Ti", "Ti", "Ti", "Ti", "Ti", "O", "O", "O", "O", "O", "O", "O", "O", "O", "O", "O", "O", "Zn", "Zn", "Zn", "Zn", "Rh", "Rh", "Rh", "Rh", "Rh", "Rh", "Rh", "Rh", "Rh", "Rh", "Rh", "Rh", "Rh", "Rh", "Rh", "Rh", "Rh", "Rh", "Rh", "Rh", "Rh", "Rh", "Rh", "Rh", "Rh", "Rh", "Rh", "Rh", "Rh", "Rh", "Rh", "Rh", "Rh", "Rh", "Rh", "Rh", "Rh", "Rh", "Rh", "Rh", "Rh", "Rh", "Rh", "Rh", "Rh", "Rh", "Rh", "Rh", "Rh", "Rh", "Rh", "Rh"], "positions_angstrom": [[0.001, 0.003, 5.5], [-2.529, 4.385, 5.5], [5.06, 0.003, 5.5], [2.53, 4.385, 5.5], [0.886, 1.63, 5.746], [-1.644, 6.012, 5.746], [5.946, 1.63, 5.746], [3.416, 6.012, 5.746], [0.681, 4.337, 5.747], [-1.849, 8.719, 5.747], [5.741, 4.337, 5.747], [3.211, 8.719, 5.747], [-1.561, 2.807, 5.749], [-4.091, 7.189, 5.749], [3.498, 2.807, 5.749], [0.969, 7.189, 5.749], [2.531, 1.464, 6.578], [0.001, 5.846, 6.578], [7.59, 1.464, 6.578], [5.06, 5.846, 6.578], [-0.0, 2.924, 7.065], [-2.53, 7.306, 7.065], [5.059, 2.924, 7.065], [2.53, 7.306, 7.065], [1.673, 2.784, 7.934], [-0.857, 7.166, 7.934], [6.732, 2.784, 7.934], [4.202, 7.166, 7.934], [4.108, 1.545, 7.933], [1.578, 5.926, 7.933], [9.168, 1.545, 7.933], [6.638, 5.926, 7.933], [1.817, 0.059, 7.935], [-0.713, 4.441, 7.935], [6.876, 0.059, 7.935], [4.347, 4.441, 7.935], [0.0, 0.0, 8.788], [-2.53, 4.382, 8.788], [5.06, 0.0, 8.788], [2.53, 4.382, 8.788], [2.522, 1.458, 9.509], [0.002, 5.848, 9.512], [7.594, 1.449, 9.513], [5.061, 5.854, 9.514], [-1.654, 3.026, 10.395], [-4.213, 7.45, 10.439], [3.382, 3.083, 10.347], [0.871, 7.459, 10.37], [0.719, 1.375, 10.445], [-1.822, 5.785, 10.372], [5.757, 1.4, 10.347], [3.252, 5.82, 10.401], [0.952, 4.286, 10.365], [-1.605, 8.675, 10.399], [6.028, 4.292, 10.348], [3.512, 8.687, 10.443], [0.018, 2.935, 11.269], [-2.516, 7.278, 11.278], [5.052, 2.922, 11.211], [2.504, 7.312, 11.284], [5.06, 8.748, 11.757], [7.585, 4.375, 11.693], [0.004, 8.766, 11.702], [2.523, 4.39, 11.698], [-0.874, 4.222, 12.537], [-3.433, 8.506, 12.708], [4.163, 4.219, 12.536], [1.652, 8.666, 12.549], [1.598, 3.025, 12.541], [-0.939, 7.394, 12.542], [6.611, 3.04, 12.529], [4.049, 7.463, 12.71], [-0.596, 1.501, 12.714], [-3.246, 5.854, 12.548], [4.374, 1.515, 12.522], [1.806, 5.898, 12.54], [2.541, 1.4, 13.038], [-0.012, 5.815, 13.211], [7.634, 1.536, 13.086], [5.008, 5.837, 13.087], [10.188, 11.502, 15.213], [7.474, 10.914, 15.364], [4.723, 10.185, 15.113], [12.071, 9.417, 15.308], [8.296, 13.536, 15.225], [5.541, 12.836, 15.23], [12.908, 12.171, 15.23], [6.334, 15.58, 15.251], [3.502, 14.899, 15.27], [11.034, 14.157, 15.324], [9.38, 8.823, 15.228], [1.632, 16.956, 15.117], [9.02, 16.241, 15.112], [11.753, 11.057, 17.312], [9.053, 10.374, 17.325], [6.23, 9.706, 17.294], [13.716, 9.024, 17.296], [9.807, 13.074, 17.323], [7.053, 12.499, 17.356], [4.342, 11.716, 17.299], [7.909, 15.117, 17.3], [5.121, 14.431, 17.301], [2.457, 13.738, 17.374], [5.858, 17.073, 17.357], [3.137, 16.492, 17.308], [10.583, 15.829, 17.283], [13.304, 10.614, 19.424], [10.579, 9.94, 19.424], [7.855, 9.266, 19.424], [5.131, 8.592, 19.424], [11.358, 12.636, 19.424], [8.633, 11.962, 19.424], [5.909, 11.288, 19.424], [9.412, 14.659, 19.424], [6.687, 13.985, 19.424], [3.963, 13.31, 19.424], [7.466, 16.681, 19.424], [4.741, 16.007, 19.424], [2.017, 15.333, 19.424], [10.19, 11.513, 21.611], [7.466, 10.839, 21.611], [4.741, 10.165, 21.611], [12.136, 9.491, 21.611], [8.244, 13.535, 21.611], [5.52, 12.861, 21.611], [12.915, 12.187, 21.611], [6.298, 15.558, 21.611], [3.574, 14.884, 21.611], [10.969, 14.209, 21.611], [9.412, 8.816, 21.611], [1.628, 16.906, 21.611], [9.023, 16.232, 21.611]]}, "structure_relaxed_by_DFT": {"cell_angstrom": [[10.119, 0.0, 0.0], [-5.06, 8.764, 0.0], [0.0, 0.0, 27.111]], "elements": ["Zn", "Zn", "Zn", "Zn", "O", "O", "O", "O", "O", "O", "O", "O", "O", "O", "O", "O", "Ti", "Ti", "Ti", "Ti", "Ti", "Ti", "Ti", "Ti", "O", "O", "O", "O", "O", "O", "O", "O", "O", "O", "O", "O", "Zn", "Zn", "Zn", "Zn", "Zn", "Zn", "Zn", "Zn", "O", "O", "O", "O", "O", "O", "O", "O", "O", "O", "O", "O", "Ti", "Ti", "Ti", "Ti", "Ti", "Ti", "Ti", "Ti", "O", "O", "O", "O", "O", "O", "O", "O", "O", "O", "O", "O", "Zn", "Zn", "Zn", "Zn", "Rh", "Rh", "Rh", "Rh", "Rh", "Rh", "Rh", "Rh", "Rh", "Rh", "Rh", "Rh", "Rh", "Rh", "Rh", "Rh", "Rh", "Rh", "Rh", "Rh", "Rh", "Rh", "Rh", "Rh", "Rh", "Rh", "Rh", "Rh", "Rh", "Rh", "Rh", "Rh", "Rh", "Rh", "Rh", "Rh", "Rh", "Rh", "Rh", "Rh", "Rh", "Rh", "Rh", "Rh", "Rh", "Rh", "Rh", "Rh", "Rh", "Rh", "Rh", "Rh"], "positions_angstrom": [[0.001, 0.003, 5.5], [-2.529, 4.385, 5.5], [5.06, 0.003, 5.5], [2.53, 4.385, 5.5], [0.886, 1.63, 5.746], [-1.644, 6.012, 5.746], [5.946, 1.63, 5.746], [3.416, 6.012, 5.746], [0.681, 4.337, 5.747], [-1.849, 8.719, 5.747], [5.741, 4.337, 5.747], [3.211, 8.719, 5.747], [-1.561, 2.807, 5.749], [-4.091, 7.189, 5.749], [3.498, 2.807, 5.749], [0.969, 7.189, 5.749], [2.531, 1.464, 6.578], [0.001, 5.846, 6.578], [7.59, 1.464, 6.578], [5.06, 5.846, 6.578], [-0.0, 2.924, 7.065], [-2.53, 7.306, 7.065], [5.059, 2.924, 7.065], [2.53, 7.306, 7.065], [1.673, 2.784, 7.934], [-0.857, 7.166, 7.934], [6.732, 2.784, 7.934], [4.202, 7.166, 7.934], [4.108, 1.545, 7.933], [1.578, 5.926, 7.933], [9.168, 1.545, 7.933], [6.638, 5.926, 7.933], [1.817, 0.059, 7.935], [-0.713, 4.441, 7.935], [6.876, 0.059, 7.935], [4.347, 4.441, 7.935], [0.0, 0.0, 8.788], [-2.53, 4.382, 8.788], [5.06, 0.0, 8.788], [2.53, 4.382, 8.788], [2.524, 1.461, 9.507], [0.004, 5.852, 9.505], [7.593, 1.448, 9.513], [5.062, 5.858, 9.514], [-1.648, 3.022, 10.385], [-4.214, 7.453, 10.442], [3.382, 3.092, 10.328], [0.87, 7.467, 10.352], [0.729, 1.374, 10.449], [-1.82, 5.785, 10.352], [5.75, 1.405, 10.323], [3.254, 5.836, 10.387], [0.956, 4.294, 10.344], [-1.61, 8.679, 10.391], [6.032, 4.293, 10.324], [3.522, 8.698, 10.443], [0.031, 2.948, 11.271], [-2.507, 7.265, 11.283], [5.053, 2.927, 11.204], [2.492, 7.326, 11.286], [5.068, 8.751, 11.75], [7.591, 4.369, 11.665], [-0.003, 8.777, 11.679], [2.531, 4.411, 11.669], [-0.872, 4.22, 12.514], [-3.434, 8.491, 12.726], [4.165, 4.23, 12.508], [1.648, 8.683, 12.517], [1.598, 3.049, 12.516], [-0.94, 7.401, 12.521], [6.607, 3.041, 12.496], [4.038, 7.485, 12.723], [-0.566, 1.507, 12.728], [-3.239, 5.85, 12.517], [4.374, 1.526, 12.499], [1.811, 5.917, 12.515], [2.532, 1.416, 12.992], [-0.008, 5.817, 13.205], [7.646, 1.549, 13.062], [5.014, 5.85, 13.064], [10.19, 11.499, 15.156], [7.471, 10.902, 15.309], [4.709, 10.203, 15.038], [12.072, 9.412, 15.249], [8.283, 13.512, 15.171], [5.539, 12.822, 15.176], [12.903, 12.197, 15.182], [6.354, 15.579, 15.196], [3.492, 14.905, 15.216], [11.039, 14.152, 15.268], [9.403, 8.817, 15.18], [1.638, 16.961, 15.035], [9.011, 16.251, 15.032], [11.756, 11.05, 17.265], [9.044, 10.374, 17.279], [6.255, 9.688, 17.243], [13.723, 9.034, 17.24], [9.804, 13.08, 17.276], [7.063, 12.481, 17.313], [4.35, 11.705, 17.255], [7.909, 15.114, 17.253], [5.128, 14.432, 17.256], [2.45, 13.741, 17.334], [5.865, 17.089, 17.316], [3.141, 16.489, 17.26], [10.574, 15.819, 17.227], [13.304, 10.613, 19.349], [10.579, 9.939, 19.349], [7.855, 9.265, 19.349], [5.13, 8.591, 19.349], [11.358, 12.635, 19.349], [8.633, 11.961, 19.349], [5.909, 11.287, 19.349], [9.412, 14.658, 19.349], [6.687, 13.984, 19.349], [3.963, 13.31, 19.349], [7.466, 16.68, 19.349], [4.741, 16.006, 19.349], [2.017, 15.332, 19.349], [10.19, 11.512, 21.536], [7.466, 10.838, 21.536], [4.741, 10.164, 21.536], [12.136, 9.49, 21.536], [8.244, 13.534, 21.536], [5.52, 12.86, 21.536], [12.914, 12.186, 21.536], [6.298, 15.557, 21.536], [3.574, 14.882, 21.536], [10.968, 14.208, 21.536], [9.412, 8.815, 21.536], [1.628, 16.905, 21.536], [9.022, 16.231, 21.536]]}, "notes_on_the_results": {"warnings": ["The ceramic's top, from which the height is taken, is at its highest Zn, and 0.42 Å above the bare face's. Of the atoms in its outer 1 Å, 4 of 4 Zn have risen by 0.21 to 0.42 Å and 3 of 12 O have risen by 0.18 Å. The rest have kept their heights within 0.1 Å."]}, "run_times": ["search of a film's placings with PET-MAD (132 atoms): 70 s on 16 vCPUs (AMD EPYC).", "r²SCAN+rVV10 relaxation of a slab, 5 runs (52 to 132 atoms): 50 to 295 s each on 16 vCPUs (AMD EPYC, Intel Xeon).", "r²SCAN+rVV10 levels of a slab (132 atoms): 103 s on 16 vCPUs (AMD EPYC)."]}